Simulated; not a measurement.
{"material": "amorphous SiO₂/largely crystalline HfO₂ with an oxide layer of 50% Be and 50% La, at 3.6×10¹⁴ cations/cm²", "family": "thinner and thicker dipole layers between amorphous silica and largely crystalline hafnia", "design": {"dopant": "La", "codopant": "Be", "share": 50, "cations": 4}, "added_cations_1e14_per_cm2": {"Be": 1.81, "La": 1.81}, "method": "Learned potentials made this structure. NEP89 quenched the two films, and PET-MAD relaxed them, and then, with every mass set to 25 u, melted the middle of the stack at 5000 K, held it at 3200 K for 4.5 ps, cooled it to 1400 K in 9 ps and then to 100 K, and relaxed it. r²SCAN at 500 eV (PAW, Γ point, dipole correction) then relaxed it for up to 12 steps, towards 0.12 eV/Å. Atoms tagged 0 stayed where the potentials put them, and those tagged 2 moved as one body. The undoped stacks' and crystalline oxides' values were calculated beforehand in the DFT code, with the same PAW files. A threshold shift is the vacuum step of a blank, which is the same stack with a layer of HfO₂, less this stack's. The blank's layer has as many cations as this one. What HSE06 adds to the blank is taken from a blank with eight. No cell was tested for whether bonds still join the silica to the hafnia.", "check_against_measurements": "At this dose the method failed its check. With La, Al and Y, mean shifts from the blank were 0.165 V off, where predicting no shift gives 0.166, though the three came out in the measured order. From the stack with no layer, which wasn't the check's zero, they were 0.05 V off. The measured values were interpolated or scaled from other doses, and the other elements and quantities are unchecked at this one. No measured shift was compared for Be. Measured with La alone, in other stacks: −55 mV for each 10¹⁴/cm² (Suarez-Segovia et al., IEEE Electron Device Letters), and −0.35 V from a cap of unknown dose (Sato et al., VLSI Symposium 2008).", "limits": "There is no silicon channel, gate metal or fixed charge, and the layer was put at the interface by hand. The potentials have no explicit long-range electrostatics. PET-MAD's energies favour large dipoles more than r²SCAN's do, so it probably exaggerates differences between layers. The slab's free faces can set its gap. The melt's height is fixed by an assumed volume for each oxide, which the added thickness mostly repeats.", "note": "This is one small glass. Its step scatters from glass to glass by 0.6 to 1.2 V, depending on the layer, so only the mean of many is a prediction. A state's shares are as the DFT code divides it among the atoms, and another division would give other shares.", "zero_of_the_shifts": "The blank only adds HfO₂ to HfO₂, which should shift nothing, yet its vacuum step lies 0.21 ± 0.05 V from that of the stack with no layer, for an unknown cause. So the zero of these shifts is unsure by about that much, and those from the blank were mostly more negative than the measured ones.", "threshold_shift_of_all_cells_V": {"mean": -0.301, "standard_error": 0.077, "cells": 127, "mean_from_the_stack_with_no_layer": -0.089}, "r2SCAN": {"vacuum_step_hafnia_less_silica_eV": -0.707, "slab_gap_eV": 3.364, "highest_filled_state_shares": {"Si": 0.0, "O": 0.95, "Hf": 0.05, "La": 0.0, "Be": 0.01}, "lowest_empty_state_shares": {"Si": 0.47, "O": 0.53, "Hf": 0.0, "La": 0.0, "Be": 0.0}, "threshold_shift_V": -0.475, "largest_force_left_eV_per_angstrom": 0.088, "dopants": {"Be": {"effective_coordination_number": 2.9, "oxygen_bond_angstrom": 1.546, "share_of_its_oxygens_on_Si": 0.5, "share_of_its_oxygens_on_Hf": 0.67}, "La": {"effective_coordination_number": 6.05, "oxygen_bond_angstrom": 2.458, "share_of_its_oxygens_on_Si": 0.64, "share_of_its_oxygens_on_Hf": 0.64}}, "Si_O_Si_bridges": 41, "oxygens_on_one_Si": 13, "O_O_bonds": 0}, "structure_from_the_learned_potentials": {"cell_angstrom": [10.5, 10.5, 28.0], "elements": "Si Si O O O Si O Si Si O O Si O O Si O O O O O O Si O O Si Si Si Si O O O Si O O O O Si O Si O O O O O Si O O O Si O O Si O Si O O Si O O O Si O Si O O O O O Si O Si O O O O Hf O Hf O Hf O O Hf O Hf Hf O O Hf O O O Hf O Hf O Hf O O O Hf O Hf O Hf Hf O Hf O O O O O O O O O O O O Hf O O O O Hf Hf O O Hf O O O Hf Hf Hf O Hf O O Hf O O O La O Be O La O O Be O", "tags": "011011000100011110110110101111011001110111111100100100111010000011000100212111112222122221121212211111221112212111212121221212121222212221112211111111111", "positions_angstrom": [[5.265, 9.789, 6.398], [7.042, 6.034, 9.087], [1.864, 4.827, 13.96], [4.364, 3.748, 6.803], [9.082, 3.389, 10.706], [2.028, 4.841, 12.373], [2.082, 4.79, 7.454], [4.171, 7.804, 8.412], [0.012, 1.104, 7.125], [5.303, 9.77, 10.76], [4.382, 6.175, 8.131], [0.307, 8.926, 6.134], [2.952, 1.602, 7.608], [10.026, 10.257, 14.362], [9.472, 9.412, 11.203], [9.518, 4.075, 14.82], [5.152, 7.511, 12.322], [5.263, 8.869, 7.776], [8.594, 1.939, 15.471], [8.503, 9.098, 12.46], [6.665, 4.502, 8.924], [5.267, 8.128, 10.9], [1.803, 2.924, 9.338], [0.81, 10.486, 6.237], [0.829, 0.018, 15.306], [8.231, 9.89, 6.371], [0.274, 7.011, 11.963], [8.58, 9.496, 14.044], [3.405, 4.303, 11.771], [2.107, 9.586, 14.909], [0.596, 0.721, 8.624], [8.601, 1.939, 11.288], [3.773, 4.428, 17.056], [3.448, 6.298, 5.763], [4.139, 8.991, 5.472], [8.357, 8.294, 15.041], [3.975, 0.215, 11.156], [9.432, 0.53, 10.958], [2.056, 1.378, 8.942], [1.837, 6.443, 11.895], [9.065, 8.498, 9.916], [10.28, 6.769, 13.459], [6.4, 7.173, 9.966], [7.278, 1.883, 10.301], [10.205, 4.5, 10.558], [4.406, 1.759, 11.321], [1.498, 8.148, 5.343], [10.365, 4.466, 8.93], [7.262, 1.003, 15.526], [6.758, 9.815, 5.712], [2.825, 8.132, 7.553], [6.272, 3.074, 9.861], [8.307, 6.558, 8.223], [2.994, 7.885, 5.946], [3.937, 7.868, 9.975], [2.834, 0.374, 9.956], [4.541, 3.185, 12.109], [8.932, 0.849, 6.762], [0.37, 8.603, 11.586], [9.318, 9.075, 5.445], [3.603, 5.219, 7.023], [0.397, 2.699, 7.015], [4.455, 2.186, 7.41], [5.073, 0.924, 6.573], [5.786, 3.811, 11.214], [9.88, 6.068, 10.921], [5.297, 2.321, 8.809], [10.45, 8.149, 7.552], [1.056, 3.74, 8.124], [7.345, 0.071, 14.212], [9.045, 8.014, 8.382], [8.076, 9.159, 7.804], [2.05, 5.652, 22.597], [7.048, 10.35, 16.718], [9.046, 5.652, 22.594], [0.359, 5.714, 15.058], [7.205, 4.555, 16.888], [3.597, 5.754, 18.502], [3.8, 9.935, 16.954], [7.214, 0.615, 18.624], [9.039, 2.842, 22.653], [2.044, 0.401, 22.603], [0.297, 1.693, 22.231], [0.3, 0.44, 20.648], [9.067, 3.513, 16.82], [9.052, 9.531, 21.134], [9.05, 0.403, 22.605], [0.296, 3.166, 20.845], [3.798, 6.942, 22.23], [10.46, 2.183, 17.62], [1.817, 7.011, 18.405], [5.547, 8.092, 22.657], [7.489, 5.861, 18.49], [5.543, 0.401, 22.59], [2.288, 8.478, 17.032], [7.305, 0.434, 20.647], [2.048, 4.279, 21.126], [9.078, 4.468, 18.838], [2.012, 4.451, 18.996], [2.079, 1.723, 18.826], [5.579, 3.25, 17.307], [5.585, 9.745, 18.913], [9.043, 4.277, 21.128], [7.284, 5.688, 20.648], [0.086, 5.964, 18.482], [3.802, 0.657, 18.543], [1.79, 7.09, 15.667], [5.54, 4.281, 21.13], [2.05, 2.844, 22.654], [7.053, 7.353, 17.157], [2.048, 8.094, 22.656], [0.604, 4.546, 16.85], [2.07, 9.69, 18.95], [5.442, 1.878, 18.806], [7.302, 8.412, 20.845], [1.474, 1.514, 15.467], [5.543, 5.65, 22.608], [9.033, 10.211, 18.977], [3.786, 0.432, 20.642], [9.498, 6.373, 16.586], [5.548, 9.523, 21.126], [5.54, 2.842, 22.654], [9.049, 7.037, 19.033], [3.799, 8.408, 20.837], [7.677, 2.314, 17.826], [3.792, 1.692, 22.224], [1.97, 3.056, 17.328], [3.795, 3.156, 20.829], [5.556, 4.847, 18.93], [7.297, 6.941, 22.232], [0.3, 8.412, 20.835], [0.302, 5.689, 20.643], [7.29, 3.162, 20.835], [0.376, 0.465, 18.549], [0.3, 6.945, 22.226], [2.049, 9.53, 21.128], [3.802, 5.685, 20.646], [5.582, 8.726, 16.814], [5.977, 1.96, 15.691], [4.164, 7.426, 17.519], [7.293, 1.695, 22.226], [9.053, 8.092, 22.657], [3.737, 2.028, 16.936], [4.542, 2.864, 13.646], [3.854, 0.956, 14.73], [0.56, 9.847, 16.823], [8.367, 7.394, 16.225], [8.524, 2.179, 12.846], [3.303, 7.946, 13.616], [3.415, 10.134, 12.544], [4.941, 8.746, 15.004], [8.964, 2.782, 14.15], [0.85, 4.048, 11.596]]}, "structure_after_r2SCAN": {"cell_angstrom": [10.5, 10.5, 28.0], "elements": "Si Si O O O Si O Si Si O O Si O O Si O O O O O O Si O O Si Si Si Si O O O Si O O O O Si O Si O O O O O Si O O O Si O O Si O Si O O Si O O O Si O Si O O O O O Si O Si O O O O Hf O Hf O Hf O O Hf O Hf Hf O O Hf O O O Hf O Hf O Hf O O O Hf O Hf O Hf Hf O Hf O O O O O O O O O O O O Hf O O O O Hf Hf O O Hf O O O Hf Hf Hf O Hf O O Hf O O O La O Be O La O O Be O", "tags": "011011000100011110110110101111011001110111111100100100111010000011000100212111112222122221121212211111221112212111212121221212121222212221112211111111111", "positions_angstrom": [[5.265, 9.789, 6.398], [7.055, 6.034, 9.113], [1.696, 4.721, 14.01], [4.364, 3.748, 6.803], [9.087, 3.306, 10.673], [1.944, 4.792, 12.434], [2.082, 4.79, 7.454], [4.171, 7.804, 8.412], [0.012, 1.104, 7.125], [5.278, 9.771, 10.781], [4.382, 6.175, 8.131], [0.307, 8.926, 6.134], [2.952, 1.602, 7.608], [9.858, 10.226, 14.376], [9.403, 9.371, 11.244], [9.343, 4.022, 14.872], [5.077, 7.51, 12.333], [5.263, 8.869, 7.776], [8.383, 1.884, 15.5], [8.383, 9.056, 12.463], [6.665, 4.502, 8.924], [5.244, 8.126, 10.916], [1.81, 2.925, 9.331], [0.81, 10.486, 6.237], [0.663, -0.032, 15.317], [8.231, 9.89, 6.371], [0.161, 6.948, 12.018], [8.423, 9.445, 14.056], [3.36, 4.324, 11.863], [1.939, 9.554, 14.884], [0.596, 0.721, 8.624], [8.551, 1.899, 11.31], [3.568, 4.373, 17.084], [3.448, 6.298, 5.763], [4.139, 8.991, 5.472], [8.208, 8.246, 15.057], [3.948, 0.218, 11.161], [9.382, 0.486, 10.996], [2.056, 1.378, 8.942], [1.734, 6.4, 11.983], [9.063, 8.481, 9.92], [10.117, 6.688, 13.49], [6.397, 7.167, 9.995], [7.218, 1.874, 10.34], [10.174, 4.453, 10.554], [4.341, 1.777, 11.294], [1.498, 8.148, 5.343], [10.365, 4.466, 8.93], [7.071, 0.924, 15.545], [6.758, 9.815, 5.712], [2.825, 8.132, 7.553], [6.243, 3.082, 9.876], [8.307, 6.558, 8.223], [2.994, 7.885, 5.946], [3.925, 7.868, 9.971], [2.82, 0.355, 9.945], [4.491, 3.176, 12.125], [8.932, 0.849, 6.762], [0.278, 8.546, 11.674], [9.318, 9.075, 5.445], [3.603, 5.219, 7.023], [0.397, 2.699, 7.015], [4.455, 2.186, 7.41], [5.073, 0.924, 6.573], [5.723, 3.821, 11.215], [9.81, 6.008, 10.942], [5.297, 2.321, 8.809], [10.45, 8.149, 7.552], [1.056, 3.74, 8.124], [7.179, 0.018, 14.214], [9.045, 8.014, 8.382], [8.076, 9.159, 7.804], [1.834, 5.57, 22.632], [6.869, 10.276, 16.743], [8.829, 5.569, 22.629], [0.199, 5.652, 15.1], [7.009, 4.483, 16.914], [3.388, 5.678, 18.53], [3.594, 9.863, 16.991], [7.015, 0.536, 18.658], [8.822, 2.76, 22.688], [1.828, 0.319, 22.638], [0.08, 1.611, 22.266], [0.084, 0.357, 20.683], [8.866, 3.434, 16.862], [8.836, 9.448, 21.169], [8.834, 0.32, 22.64], [0.08, 3.084, 20.88], [3.581, 6.859, 22.264], [10.254, 2.09, 17.65], [1.613, 6.928, 18.413], [5.331, 8.009, 22.692], [7.276, 5.786, 18.52], [5.327, 0.319, 22.625], [2.102, 8.397, 17.062], [7.089, 0.352, 20.682], [1.832, 4.197, 21.161], [8.867, 4.398, 18.854], [1.805, 4.371, 19.032], [1.864, 1.638, 18.863], [5.38, 3.174, 17.354], [5.382, 9.665, 18.935], [8.827, 4.194, 21.163], [7.067, 5.606, 20.682], [-0.124, 5.894, 18.524], [3.595, 0.583, 18.579], [1.652, 7.031, 15.668], [5.324, 4.199, 21.165], [1.834, 2.761, 22.689], [6.876, 7.293, 17.18], [1.831, 8.011, 22.69], [0.402, 4.476, 16.894], [1.858, 9.605, 18.983], [5.245, 1.791, 18.842], [7.086, 8.33, 20.88], [1.295, 1.467, 15.495], [5.326, 5.567, 22.643], [8.828, 10.13, 19.006], [3.569, 0.35, 20.677], [9.359, 6.373, 16.619], [5.332, 9.441, 21.161], [5.324, 2.759, 22.689], [8.827, 6.948, 19.086], [3.582, 8.326, 20.872], [7.475, 2.239, 17.871], [3.576, 1.61, 22.258], [1.758, 2.977, 17.373], [3.578, 3.074, 20.864], [5.348, 4.756, 18.961], [7.08, 6.859, 22.266], [0.084, 8.33, 20.87], [0.086, 5.607, 20.677], [7.074, 3.079, 20.87], [0.172, 0.374, 18.579], [0.084, 6.863, 22.26], [1.833, 9.447, 21.163], [3.586, 5.603, 20.68], [5.393, 8.659, 16.868], [5.779, 1.864, 15.745], [3.976, 7.347, 17.545], [7.077, 1.613, 22.26], [8.836, 8.009, 22.692], [3.536, 1.97, 16.991], [4.488, 2.798, 13.65], [3.681, 0.919, 14.756], [0.395, 9.79, 16.827], [8.199, 7.356, 16.255], [8.455, 2.157, 12.86], [3.218, 7.938, 13.629], [3.367, 10.144, 12.545], [4.802, 8.76, 15.046], [8.803, 2.737, 14.198], [0.827, 4.002, 11.574]]}, "run_times": ["melt and quench of 2 cells with the learned potential PET-MAD, 64 runs (153 atoms): 1,815 to 4,744 s each on 4 vCPUs (AMD EPYC, Intel Xeon).", "r²SCAN relaxation, 127 runs (153 atoms): 96 to 649 s each on 16 vCPUs (AMD EPYC, Intel Xeon).", "HSE06 single point, 4 runs (153 atoms): 370 to 755 s each on 16 vCPUs (AMD EPYC, Intel Xeon)."]}